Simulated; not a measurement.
{"formula": "CuAg8Ga2", "space_group": "C2/m", "property": "orbital make-up of the electronic states", "method": {"name": "r²SCAN, with Löwdin's projections of the states", "program": "our DFT code", "known_error": "In our tests on 61 crystals, our DFT code and VASP agreed within 0.05 eV on a centre and 1 point on a share nine times in ten, but another choice of orbitals often changes a share by 10 to 60% of itself, and typically moves a centre by 0.1 eV, or by 0.3 for an early metal's d and 0.7 for a metal's p."}, "notes": ["Our DFT code projects the states on free atoms' orbitals, made orthogonal by Löwdin's method, and our own script averages over energy, so counts and shares are approximate.", "A shell's centre is the mean energy of the middle 80% of its filled states, over all its element's atoms, and its marks are the means around their 10% and 90% points. Its count includes its share of the bonds, so a formally empty shell has one too.", "Energies are from the Fermi level, and states are counted down to −12 eV, or −17 for Ga 4s and Ga 4p. A shell may have gaps between its marks, so its centre is a mean and needn't be a level. Weight in a distant band can pull a mark far out, and the centre too.", "Densities of states are of both spins, and are converged to about 5%, except beside narrow peaks and in dips. Those at the Fermi level are averaged over about 0.1 eV, so beside a steep edge they take in its tail."], "caution": "Some of these results are doubtful; see the notes after them.", "values": {"filled_shells": {"Cu 3d": {"electrons_per_atom": 9.8, "centre_eV": -2.34, "lower_mark_eV": -3.5, "upper_mark_eV": -1.9}, "Ag 4d": {"electrons_per_atom": 9.8, "centre_eV": -5.04, "lower_mark_eV": -6.3, "upper_mark_eV": -3.6}, "Ga 4s": {"electrons_per_atom": 1.4, "centre_eV": -6.3, "lower_mark_eV": -9.3, "upper_mark_eV": -1.2}, "Ga 4p": {"electrons_per_atom": 2.5, "centre_eV": -3.54, "lower_mark_eV": -7.1, "upper_mark_eV": -0.5}}, "states_at_the_fermi_level_per_eV_per_atom": 0.27, "mean_states_per_eV_per_atom_in_ranges_from_the_fermi_level": {"−1.5 to 0 eV": 0.29, "−0.3 to 0 eV": 0.27, "0 to 0.3 eV": 0.26, "0 to 1.5 eV": 0.25}, "shares_at_the_fermi_level_percent": {"Ga 4p": 34, "Ag 4d": 13, "Ga 4s": 7, "Cu 3d": 3, "the rest": 43}, "states_at_the_fermi_level_per_eV_per_atom_of_its_element": {"Cu 3d": 0.08, "Ag 4d": 0.048, "Ga 4s": 0.1, "Ga 4p": 0.5}}, "structure": {"cell": {"a": 14.391, "b": 4.123, "c": 6.402, "beta": 106.81}, "sites": [["Cu", "2a", 0, 0, 0], ["Ag", "4i", 0.0925, 0, 0.4504], ["Ag", "4i", 0.1784, 0, 0.9199], ["Ag", "4i", 0.362, 0, 0.8085], ["Ag", "4i", 0.4543, 0, 0.2651], ["Ga", "4i", 0.2766, 0, 0.356]], "relaxed_in": "r²SCAN", "starting_structure": "a calculated one from the Alexandria database"}, "ground_state": {"method": "r²SCAN", "program": "our DFT code", "energy_above_hull_meV_per_atom": 66, "magnetic_order": "none"}, "notes_on_the_results": {"notes": ["Within 1.5 eV of the Fermi level the density of states, per eV and atom and averaged over about 0.1 eV, is highest (0.33) at −1.45 eV. Within 1.5 eV of the Fermi level it is lowest (0.23) at +1.20 eV.", "The rest of the states lies in shells that aren't named, such as most elements' outer s, or in no orbital, as between the atoms. At the Fermi level it is so large that the named shells are a poor description. Most metals' empty p shells aren't projected on, so their neighbours' counts and shares take in part of that weight."]}, "run_times": {"this_property": ["Our DFT code, r²SCAN single point with density of states (11 atoms, 486 k-points, 3,179-point k-mesh for the density of states): 2.8 min on 16 vCPUs (Intel Xeon)."]}}